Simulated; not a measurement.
{"what": "The passage of one Pt atom through monolayer h-BN with a single B vacancy.", "series": ["Metals through monolayer h-BN with a single B vacancy (the metal changes)", "Pt through monolayer h-BN with a single B vacancy, under biaxial tension (the strain changes)", "Pt through openings in monolayer h-BN (the opening changes)"], "method": "Plane-wave PAW DFT in our DFT code, with a smooth cutoff about 570 eV, Gaussian smearing of 0.01 eV, a dipole correction and a search for lower electronic states at each minimum and top. Structures, and every value that names no other method, are from r²SCAN+rVV10 on Γ alone, at its own lattice constant. The values of HSE06+rVV10, rev-vdW-DF2, RPBE are single points at those structures, and not their own minima or saddles. HSE06's rVV10 has our DFT code's own fitted damping. RPBE has no dispersion. The periodic cell is neutral, with one guest, and the sheet free-standing, with no substrate, metal film or field. Energies are static, with no zero-point or thermal terms, and with collinear spin and no spin–orbit coupling.", "search": "The learned potential PET-MAD-S 1.6 proposed the structures: it dropped the atom on up to ten spots of each face (or of one, where they're alike) and put it at 16 random places in the sheet, all within 2.3 Å of the defect's middle, and relaxed 8 ways through, of which 2 had their minima relaxed in DFT. The minima and tops given here were then relaxed in r²SCAN+rVV10, with every atom free and the cell fixed, the tops by a climbing elastic band. The atom was also dropped into the widest channel in r²SCAN+rVV10 itself. The path is the lowest over all those hops, which may be joined through copies by symmetry. Hops that looked far lower than the highest weren't climbed. No path was tried on which the atom stays behind in place of one of the sheet's, so a lower route may exist.", "lab_check": "The barriers are unchecked, as we found no measured one for a metal's passage through a known opening. Against related measurements, mostly on supported sheets or bulk crystals, r²SCAN+rVV10 missed two of our marks. Taking a top under the free atom's energy plus 0.3 eV as passable, it gave 4 of 5 reported outcomes (3 of them inferred with DFT's help), but not the only one that was blocked, Au at bilayer silica. For K on graphene it gave a binding 46% (0.46 eV) stronger, and a height just over 7% lower, than those on graphite, against marks of 25% and 7%. It met our marks on 6 bond lengths in graphene's holes (1.2% off on average; 4 are EXAFS fits of N-doped carbon powders) and on adatoms' sites and magnetism (5 of 6 right, but not Co's site).", "known_errors": "The search can miss a lower path or minimum. A second one, with other random starts and twice the effort, moved 5 of 58 random cases' barriers by over 0.1 eV: one down by 0.4 eV (53%), and four up by 8 to 14%. Another learned potential led DFT to a barrier over 0.1 eV lower in 2 of 27 (by 4 to 5%), and to such a deeper minimum in 1 of 28 (by 7% of its binding). Cells about twice as large moved 10 barriers by 0.05 eV on average (1.5% of their mean, but 45% of the smallest), and their binding energies by up to 7%, though the cases that depend most on the k-mesh weren't among them. In 4 cases VASP, on the same structures, differed by up to 0.02 eV in the barrier (at most 8%) and up to 0.13 eV in the binding energy (29% of that one).", "definitions": "A minimum counts if the guest has pulled none of the sheet's atoms from its place and lies within 3.1 Å of the defect's axis, or else only where no other was found. A landing is the lowest such one that an atom dropped from that side relaxed into, which can lie within the sheet, or at which the proposed paths stopped at over 0.5 Å from the middle on that side, if the way from there has the same top. A barrier is the path's top over that landing, so it leaves out the energy to get away again afterwards. The binding energy is the free atom's and the empty sheet's, less that of the deepest minimum that counts, which needn't lie on the path. A height is over the sheet's middle plane, as that lies about the atom. The solid metal is fcc Pt.", "empty_sheet": {"cell": "N36B35", "unstrained_lattice_constant_A": 2.499, "faces_are_alike": true, "widest_straight_channel_radius_to_the_nuclei_A": 1.56, "buckling_A": 0.51, "cell_moment_muB": {"r²SCAN+rVV10": 1.0, "HSE06+rVV10": 1.0, "rev-vdW-DF2": 1.0, "RPBE": 1.0}, "highest_filled_and_lowest_empty_level_from_the_upper_vacuum_eV": {"r²SCAN+rVV10": [-6.07, -4.8], "HSE06+rVV10": [-6.62, -4.47]}, "about": "This is the lowest form that was found from starts near the plain cut. One whose atoms have hopped to other sites could be lower.", "largest_move_as_the_opening_relaxed_A": 0.3}, "free_atom_moment_muB": {"r²SCAN+rVV10": 2.0, "HSE06+rVV10": 2.0, "rev-vdW-DF2": 2.0, "RPBE": 2.0}, "outcome": "In r²SCAN+rVV10 the opening holds the atom 5.4 eV more tightly than the perfect sheet does, so getting away costs more than passing.", "energies": {"barrier_from_above_eV": {"r²SCAN+rVV10": 1.33, "HSE06+rVV10": 1.38, "rev-vdW-DF2": 1.35, "RPBE": 1.45}, "binding_energy_eV": {"r²SCAN+rVV10": 7.12, "HSE06+rVV10": 7.08, "rev-vdW-DF2": 7.26, "RPBE": 6.34}, "top_over_the_free_atom_eV": {"r²SCAN+rVV10": -5.78, "HSE06+rVV10": -5.7, "rev-vdW-DF2": -5.91, "RPBE": -4.88}, "deepest_minimum_over_the_solid_metal_eV": {"r²SCAN+rVV10": -1.01}, "top_over_the_solid_metal_eV": {"r²SCAN+rVV10": 0.33}, "deepest_minimum_over_an_adatom_on_the_perfect_sheet_eV": {"r²SCAN+rVV10": -5.41, "HSE06+rVV10": -5.53, "rev-vdW-DF2": -5.48, "RPBE": -5.31}, "top_over_an_adatom_on_the_perfect_sheet_eV": {"r²SCAN+rVV10": -4.08, "HSE06+rVV10": -4.15, "rev-vdW-DF2": -4.13, "RPBE": -3.86}}, "agreement": {"barrier_from_above": "The 4 functionals span 0.12 eV (9% of r²SCAN+rVV10's value), and agree on the sign.", "binding_energy": "The 4 functionals span 0.92 eV (13% of r²SCAN+rVV10's value), and agree on the sign.", "top_over_the_free_atom": "The 4 functionals span 1.03 eV (18% of r²SCAN+rVV10's value), and agree on the sign."}, "rates": {"about": "log₁₀ of the passages a second of an atom at the upper landing, by Arrhenius's law with an assumed, and not calculated, attempt frequency of 10¹³ per second. It leaves out getting away on the far side, and the atom's leaving by easier ways.", "at_100_C": {"r²SCAN+rVV10": -5.0, "HSE06+rVV10": -5.6, "rev-vdW-DF2": -5.2, "RPBE": -6.6, "spread_in_decades": 1.6}, "at_400_C": {"r²SCAN+rVV10": 3.0, "HSE06+rVV10": 2.7, "rev-vdW-DF2": 2.9, "RPBE": 2.1, "spread_in_decades": 0.9}}, "landing_from_above": {"height_A": 1.28, "nearest_neighbours_A": {"N": [1.91, 1.92, 2.01]}, "guest_hirshfeld_moment_muB": 0.58, "guest_bader_charge_e": 0.8, "largest_move_of_a_sheet_atom_A": 1.13, "cell_moment_muB": {"r²SCAN+rVV10": 1.0, "HSE06+rVV10": 1.0, "rev-vdW-DF2": 1.0, "RPBE": 1.0}, "highest_filled_and_lowest_empty_level_from_the_upper_vacuum_eV": {"r²SCAN+rVV10": [-4.36, -3.78], "HSE06+rVV10": [-5.0, -3.4]}}, "top_of_the_path": {"height_A": -0.0, "nearest_neighbours_A": {"N": [1.85, 1.92, 1.92]}, "guest_hirshfeld_moment_muB": 0.44, "guest_bader_charge_e": 0.81, "largest_move_of_a_sheet_atom_A": 1.07, "cell_moment_muB": {"r²SCAN+rVV10": 1.0, "HSE06+rVV10": 1.0, "rev-vdW-DF2": 1.0, "RPBE": 1.0}, "highest_filled_and_lowest_empty_level_from_the_upper_vacuum_eV": {"r²SCAN+rVV10": [-5.27, -4.44], "HSE06+rVV10": [-6.08, -4.17]}, "energy_of_bending_the_sheet_alone_eV": 1.26}, "path": {"about": "From above to below, in r²SCAN+rVV10. Energies count from the landing from above, and the images' include the smearing's entropy.", "steps": [{"minimum_eV": 0.0, "height_A": 1.28, "nearest_neighbours_A": {"N": [1.91, 1.92, 2.01]}}, {"hop": "climbed", "top_eV": 1.33, "images_height_A": [1.28, 1.29, 1.2, 0.84, -0.0, -0.92, -1.22, -1.29, -1.28], "images_eV": [0.0, 0.06, 0.28, 0.64, 1.33, 0.58, 0.25, 0.07, 0.0], "images_cell_moment_muB": [1.0, 1.0, 1.0, 1.0, 1.0, 1.0, 1.0, 1.0, 1.0]}, {"minimum_eV": 0.0, "height_A": -1.28, "nearest_neighbours_A": {"N": [1.91, 1.92, 2.01]}}], "crosses_this_far_from_the_axis_A": 0.2}, "structures": {"about": "Cartesian positions in Å, from r²SCAN+rVV10, of the guest and of 24 of the sheet's atoms about its way.", "cell": [[14.996, 0.0, 0.0], [-7.498, 12.987, 0.0], [0.0, 0.0, 14.0]], "empty": ["N 1.34 -0.78 0.00", "B -1.26 2.16 0.10", "N 0.02 1.59 0.26", "N -1.25 3.62 0.09", "B 1.22 -2.18 0.00", "N 2.50 -2.89 0.01", "B 2.50 0.03 0.00", "N 3.75 -0.72 -0.01", "B 1.28 2.18 0.10", "N 2.52 1.46 0.01", "B 0.00 4.34 0.08", "N 1.26 3.63 0.08", "B 3.74 -2.16 0.00", "B 3.76 2.18 0.00", "N -3.76 -0.73 -0.09", "B -3.75 -2.17 -0.08", "N -2.51 -2.91 -0.08", "B -2.50 0.01 -0.10", "N -1.37 -0.81 -0.26", "B -3.75 2.16 0.00", "N -2.50 1.44 0.00", "B 0.00 -4.35 0.00", "B -1.25 -2.20 -0.10", "N -0.01 -2.91 -0.02"], "landing_from_above": ["Pt 0.06 0.03 1.74", "N 1.45 -0.81 0.75", "B -1.26 2.20 0.41", "N 0.03 1.68 0.76", "N -1.25 3.62 0.09", "B 1.27 -2.20 0.41", "N 2.50 -2.89 0.09", "B 2.57 0.01 0.37", "N 3.78 -0.72 0.05", "B 1.29 2.23 0.37", "N 2.52 1.46 0.30", "B 0.00 4.34 -0.02", "N 1.27 3.63 0.04", "B 3.75 -2.17 0.00", "B 3.76 2.17 0.05", "N -3.78 -0.73 0.05", "B -3.77 -2.17 -0.05", "N -2.52 -2.91 0.04", "B -2.57 -0.04 0.44", "N -1.50 -0.88 0.86", "B -3.74 2.15 0.13", "N -2.50 1.43 0.38", "B -0.01 -4.32 0.12", "B -1.32 -2.21 0.43", "N -0.01 -2.89 0.37"], "top_of_the_path": ["Pt 0.21 0.12 0.00", "N 1.50 -0.84 -1.05", "B -1.26 2.25 0.65", "N 0.02 1.72 1.05", "N -1.27 3.67 0.43", "B 1.32 -2.21 -0.65", "N 2.54 -2.93 -0.43", "B 2.57 -0.05 -0.48", "N 3.81 -0.74 -0.31", "B 1.24 2.25 0.48", "N 2.41 1.39 0.00", "B -0.01 4.37 0.33", "N 1.26 3.67 0.31", "B 3.78 -2.19 -0.32", "B 3.70 2.14 0.00", "N -3.78 -0.72 0.14", "B -3.76 -2.17 0.00", "N -2.52 -2.91 -0.14", "B -2.55 0.01 0.21", "N -1.39 -0.80 0.00", "B -3.75 2.17 0.32", "N -2.49 1.45 0.45", "B 0.01 -4.33 -0.32", "B -1.27 -2.21 -0.21", "N 0.01 -2.88 -0.46"]}, "run_times": ["relaxation with r²SCAN+rVV10 in our DFT code (2 atoms): 4 s on 8 vCPUs (AMD EPYC).", "starting structures, relaxed by the learned potential PET-MAD-S 1.6 (71 atoms): 75 s on 4 vCPUs (AMD EPYC).", "r²SCAN+rVV10 relaxations in our DFT code, with searches for lower electronic states, 18 runs (71 to 72 atoms): 71 to 225 s each on 16 vCPUs (AMD EPYC).", "a search for resting places and paths, by the learned potential PET-MAD-S 1.6 (72 atoms): 825 s on 8 vCPUs (AMD EPYC).", "r²SCAN+rVV10 climbing elastic band in our DFT code, with a search for lower electronic states at its top, 2 runs (72 atoms): 795 to 903 s each on 16 vCPUs (AMD EPYC).", "single points in our DFT code, with searches for lower electronic states, by r²SCAN+rVV10, rev-vdW-DF2, RPBE, 4 runs (1 to 72 atoms): 138 to 229 s each on 16 vCPUs (AMD EPYC).", "HSE06+rVV10 single point in our DFT code, started from r²SCAN+rVV10's, with searches for lower electronic states, 4 runs (1 to 72 atoms): 22 to 45 s each on one H200.", "single points in our DFT code, with searches for lower electronic states, by r²SCAN+rVV10 (71 atoms): 77 s on 16 vCPUs (AMD EPYC).", "r²SCAN+rVV10 relaxation of the solid metal in our DFT code (1 atoms): 10 s on 8 vCPUs (AMD EPYC)."]}